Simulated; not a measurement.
{"material": "P6₃/m Nb₃Te₄(10-10) on Im-3m Ta(110)", "family": "joints between two conductors", "design": {"substrate": "Ta", "film": "Nb3Te4", "fit": 1}, "method": "One abrupt interface between two stoichiometric slabs in vacuum, at 0 K, with the film strained to the substrate. Indices are on the axes of each space group's standard setting. Each crystal was relaxed beforehand in r²SCAN+rVV10 in VASP. The learned potential PET-MAD ranked its faces and endings, and with D3 chose the arrangement, and but for magnetic metals and some other magnets set the film's thinning and inner displacements and each slab's far face, which DFT holds as they are. r²SCAN+rVV10 in our DFT code (PAW, 480 eV, dipole correction) relaxed up to 6 Å on each side of the interface, and the same atoms of each slab alone, for up to three pairs of endings. The values are those of the pair with the highest work of separation less the cost of its two cuts, which is the potential's less what the bare slabs gain in DFT.", "check_against_measurements": {"summary": "The works were compared with published values for 30 pairs. The 6 pairs of solid elements, whose values rest on estimated surface energies, were 0.27 J/m² off (root mean square), but the 24 of a metal on a carbide, nitride or boride, mostly measured as liquid drops and then raised by 28% (the median by which the solid metals' calculated surface energies exceed their liquids' measured surface tensions), were 1.3 J/m² too high on average, and their differences hardly beat predicting none (1.15 against 1.26 J/m²). The work functions of 41 faces, nearly all of elements, were 0.31 eV off, and 0.11 eV too low on average. Works between other compounds, and the distance, are unchecked. About a fifth of the library was added after this comparison: most of its magnets, ordered alloys and semimetals, every crystal of over 24 atoms, and those with Pr, Nd or a noble gas.", "properties": {"work of separation": {"bar": "missed, with an error in a change of 1.18 J/m², against a bar of 0.45 and 1.44 for predicting no change", "least_change_taken_as_resolved": "1.45 J/m²"}, "contact potential": {"bar": "missed, with an error in a change of 0.41 eV, against a bar of 0.30 and 0.82 for predicting no change", "least_change_taken_as_resolved": "0.45 eV"}}}, "warnings": ["Nothing tests how far the two crystals would react in time, or whether this interface could be grown. Other faces, endings or oxygen contents can give very different values."], "caution": "Some of these results are doubtful; see the notes after them.", "substrate": {"formula": "Ta", "space_group": "Im-3m", "lattice_lengths_A": [3.294, 3.294, 3.294], "face": "(110)", "cells_in_the_ending": 1, "outer_planes_before_relaxing": "Ta, Ta at 2.3 Å", "bare_work_function_eV": 4.94}, "film": {"formula": "Nb3Te4", "space_group": "P6_3/m", "lattice_lengths_A": [10.752, 10.752, 3.648], "face": "(10-10)", "cells_in_the_ending": 1, "outer_planes_before_relaxing": "Nb, Te at 0.3 Å, Te at 1.5 Å, Nb at 1.9 Å", "on_the_relaxed_bare_face": "each element's outermost atom lies at a depth of 0.0 Å for Te and 1.7 Å for Nb", "note": "The lattice lengths are the unstrained crystal's, and the bare levels the strained film's.", "bare_work_function_eV": 5.06}, "fit": "3 cells of Nb₃Te₄(10-10) on 16 of Ta(110), with [1-213] along [1-1-1], in 122.8 Å² and 164 atoms; the film is strained by +4.3% and +0.1% in the plane and −2.4% along its normal", "values": {"work_of_separation_J_per_m2": 2.28, "shortest_distance_across_A": 2.63, "contact_potential_eV": 0.12}, "standard_errors": {"work_of_separation_J_per_m2": 0.04, "contact_potential_eV": 0.13, "shortest_distance_across_A": 0.05}, "definitions": {"work_of_separation_J_per_m2": "The energy to part the interface into two relaxed slabs, with the film still strained.", "shortest_distance_across_A": "The shortest distance between an atom of the substrate and one of the film.", "contact_potential_eV": "The film's work function less the substrate's, on the bare faces that join.", "standard_errors": "Rough allowances for tied endings, a field in a slab, charge in r²SCAN's bands or a semimetal's gap on the k-mesh. They aren't statistical, and leave out the method's own error."}, "search": ["the learned potential PET-MAD, with D3's dispersion, relaxed 32 placings of 2 pairs of endings, and has a work of separation of 2.38 J/m² for this one", "Nb₃Te₄ ends, before relaxing and in one cell of its face, in Nb, Te at 0.3 Å, Te at 1.5 Å, Nb at 1.9 Å"], "other_endings": ["in the same DFT with Nb₃Te₄ ending in Te, Te₂ at 0.6 Å, Nb at 1.1 Å, Nb₂ at 2.1 Å, which ranks 0.09 J/m² behind: contact potential −0.14 eV and work of separation 2.20 J/m², with a bare work function of 4.80 eV for Nb₃Te₄ and Te–Ta nearest across (its joined cell's furthest atom, of Nb, moved 0.49 Å)", "another pair of endings ties with the first, in this ranking or in the potential's alone, so its values could have come first"], "bonding": "shortest distance across 2.63 Å (Te–Ta, the film's atom first); contacts within 1.17 times their covalent radii and 0.7 Å of both atoms' shortest: Te–Ta 16.3 per nm² at 2.63–3.35 Å, Nb–Ta 13.0 per nm² at 2.65–3.56 Å", "structure": {"cell_A": [[11.411, 0.0, 0.0], [-3.804, 10.758, 0.0], [0.0, 0.0, 40.96]], "symbols": "Ta Ta Ta Ta Ta Ta Ta Ta Ta Ta Ta Ta Ta Ta Ta Ta Ta Ta Ta Ta Ta Ta Ta Ta Ta Ta Ta Ta Ta Ta Ta Ta Ta Ta Ta Ta Ta Ta Ta Ta Ta Ta Ta Ta Ta Ta Ta Ta Ta Ta Ta Ta Ta Ta Ta Ta Ta Ta Ta Ta Ta Ta Ta Ta Ta Ta Ta Ta Ta Ta Ta Ta Ta Ta Ta Ta Ta Ta Ta Ta Te Te Te Nb Nb Nb Nb Te Te Te Nb Te Te Nb Te Te Te Nb Nb Nb Nb Te Te Te Nb Te Te Nb Te Te Te Nb Nb Nb Nb Te Te Te Nb Te Te Nb Te Te Te Nb Nb Nb Nb Te Te Te Nb Te Te Nb Te Te Te Nb Nb Nb Nb Te Te Te Nb Te Te Nb Te Te Te Nb Nb Nb Nb Te Te Te Nb Te Te Nb", "substrate_atoms": 80, "positions_from_the_learned_potential_A": [[7.61, 10.76, 6.82], [0.95, 1.34, 9.02], [0.0, 0.0, 11.38], [0.96, 1.36, 13.77], [7.49, 10.62, 15.82], [10.46, 2.69, 6.82], [0.0, 4.03, 9.02], [-0.95, 2.69, 11.38], [-0.02, 4.0, 13.73], [10.37, 2.64, 15.94], [9.51, 5.38, 6.82], [-0.95, 6.72, 9.02], [-1.9, 5.38, 11.38], [-0.96, 6.7, 13.73], [-1.84, 5.37, 16.06], [8.56, 8.07, 6.82], [-1.9, 9.41, 9.02], [-2.85, 8.07, 11.38], [-1.89, 9.43, 13.77], [8.51, 7.98, 15.94], [-0.95, 10.76, 6.82], [3.8, 1.34, 9.02], [2.85, 0.0, 11.38], [3.78, 1.32, 13.76], [-0.86, 10.75, 16.25], [1.9, 2.69, 6.82], [2.85, 4.03, 9.02], [1.9, 2.69, 11.38], [2.87, 4.02, 13.77], [1.95, 2.64, 16.31], [0.95, 5.38, 6.82], [1.9, 6.72, 9.02], [0.95, 5.38, 11.38], [1.93, 6.75, 13.66], [1.07, 5.37, 15.88], [0.0, 8.07, 6.82], [0.95, 9.41, 9.02], [0.0, 8.07, 11.38], [0.97, 9.44, 13.66], [0.1, 8.09, 15.89], [1.9, 10.76, 6.82], [6.66, 1.34, 9.02], [5.71, 0.0, 11.38], [6.66, 1.38, 13.76], [5.7, 0.04, 15.98], [4.76, 2.69, 6.82], [5.71, 4.03, 9.02], [4.75, 2.69, 11.38], [5.71, 4.05, 13.75], [4.7, 2.74, 15.98], [3.8, 5.38, 6.82], [4.75, 6.72, 9.02], [3.8, 5.38, 11.38], [4.77, 6.73, 13.75], [3.86, 5.47, 16.09], [2.85, 8.07, 6.82], [3.8, 9.41, 9.02], [2.85, 8.07, 11.38], [3.8, 9.43, 13.7], [2.8, 8.12, 15.96], [4.76, 10.76, 6.82], [9.51, 1.34, 9.02], [8.56, 0.0, 11.38], [9.51, 1.33, 13.69], [8.55, 0.01, 15.95], [7.61, 2.69, 6.82], [8.56, 4.03, 9.02], [7.61, 2.69, 11.38], [8.56, 4.03, 13.78], [7.59, 2.69, 16.15], [6.66, 5.38, 6.82], [7.61, 6.72, 9.02], [6.66, 5.38, 11.38], [7.63, 6.72, 13.67], [6.79, 5.47, 15.92], [5.71, 8.07, 6.82], [6.66, 9.41, 9.02], [5.71, 8.07, 11.38], [6.62, 9.36, 13.64], [5.69, 8.11, 16.05], [6.24, 2.41, 34.15], [-0.06, 10.27, 33.83], [7.6, 8.95, 33.72], [1.2, 0.63, 32.98], [7.46, 0.82, 32.22], [4.49, 1.79, 32.11], [-3.03, 9.22, 31.03], [2.05, 0.93, 30.43], [5.68, 10.28, 30.62], [5.73, 0.21, 30.16], [8.11, 1.05, 28.54], [8.16, 9.16, 28.12], [6.14, 2.37, 27.04], [6.19, 10.48, 26.63], [1.05, 0.62, 25.11], [8.72, 1.27, 24.54], [0.95, 10.66, 24.57], [6.02, 2.35, 24.09], [-1.6, 9.75, 23.13], [7.02, 10.74, 22.96], [5.74, 0.1, 22.03], [6.89, 2.66, 21.48], [3.16, 1.33, 21.74], [8.12, 9.13, 21.01], [-0.92, 10.28, 19.7], [7.22, 0.69, 18.35], [0.84, 0.53, 18.17], [4.33, 1.49, 18.45], [4.97, 6.0, 34.15], [2.47, 3.1, 33.83], [10.14, 1.77, 33.72], [-0.07, 4.22, 32.98], [6.19, 4.41, 32.22], [3.22, 5.38, 32.11], [-0.49, 2.05, 31.03], [0.78, 4.52, 30.43], [8.21, 3.11, 30.62], [4.46, 3.8, 30.16], [6.84, 4.64, 28.54], [10.69, 1.99, 28.12], [4.87, 5.95, 27.04], [8.72, 3.3, 26.63], [-0.22, 4.2, 25.11], [7.45, 4.86, 24.54], [3.48, 3.48, 24.57], [4.75, 5.93, 24.09], [0.94, 2.58, 23.13], [9.55, 3.56, 22.96], [4.38, 3.91, 22.03], [5.74, 6.27, 21.48], [1.79, 4.95, 21.29], [10.63, 1.93, 21.02], [1.75, 2.53, 19.75], [5.87, 4.14, 18.19], [-0.08, 4.11, 18.15], [3.03, 4.3, 18.43], [3.71, 9.58, 34.15], [1.21, 6.68, 33.83], [8.87, 5.36, 33.72], [-1.33, 7.81, 32.98], [4.92, 8.0, 32.22], [1.95, 8.97, 32.11], [-1.76, 5.64, 31.03], [-0.49, 8.11, 30.43], [6.95, 6.7, 30.62], [3.19, 7.39, 30.16], [5.57, 8.22, 28.54], [9.42, 5.57, 28.12], [3.6, 9.54, 27.04], [7.45, 6.89, 26.63], [-1.49, 7.79, 25.11], [6.18, 8.45, 24.54], [2.22, 7.07, 24.57], [3.48, 9.52, 24.09], [-0.33, 6.17, 23.13], [8.29, 7.15, 22.96], [3.24, 7.41, 22.04], [4.47, 9.83, 21.49], [0.57, 8.44, 21.33], [9.41, 5.53, 21.02], [1.29, 6.67, 18.19], [3.99, 7.36, 18.43], [-1.34, 7.79, 18.29], [1.24, 9.44, 18.37]], "relaxed_positions_A": [[7.61, 10.76, 6.82], [0.95, 1.34, 9.02], [0.0, 0.0, 11.38], [0.96, 1.38, 13.77], [7.48, 10.59, 15.8], [10.46, 2.69, 6.82], [0.0, 4.03, 9.02], [-0.95, 2.69, 11.38], [-0.03, 4.02, 13.72], [10.37, 2.64, 15.98], [9.51, 5.38, 6.82], [-0.95, 6.72, 9.02], [-1.9, 5.38, 11.38], [-0.95, 6.71, 13.72], [-1.82, 5.36, 16.06], [8.56, 8.07, 6.82], [-1.9, 9.41, 9.02], [-2.85, 8.07, 11.38], [-1.89, 9.44, 13.78], [8.52, 7.97, 15.99], [-0.95, 10.76, 6.82], [3.8, 1.34, 9.02], [2.85, 0.0, 11.38], [3.78, 1.33, 13.72], [-0.87, 10.76, 16.21], [1.9, 2.69, 6.82], [2.85, 4.03, 9.02], [1.9, 2.69, 11.38], [2.87, 4.03, 13.75], [1.93, 2.64, 16.3], [0.95, 5.38, 6.82], [1.9, 6.72, 9.02], [0.95, 5.38, 11.38], [1.92, 6.75, 13.64], [1.08, 5.37, 15.91], [0.0, 8.07, 6.82], [0.95, 9.41, 9.02], [0.0, 8.07, 11.38], [0.96, 9.44, 13.65], [0.08, 8.1, 15.93], [1.9, 10.76, 6.82], [6.66, 1.34, 9.02], [5.71, 0.0, 11.38], [6.66, 1.37, 13.74], [5.71, 0.04, 15.99], [4.76, 2.69, 6.82], [5.71, 4.03, 9.02], [4.75, 2.69, 11.38], [5.71, 4.04, 13.73], [4.7, 2.73, 16.0], [3.8, 5.38, 6.82], [4.75, 6.72, 9.02], [3.8, 5.38, 11.38], [4.77, 6.71, 13.75], [3.87, 5.45, 16.08], [2.85, 8.07, 6.82], [3.8, 9.41, 9.02], [2.85, 8.07, 11.38], [3.8, 9.42, 13.69], [2.81, 8.1, 15.96], [4.76, 10.76, 6.82], [9.51, 1.34, 9.02], [8.56, 0.0, 11.38], [9.51, 1.33, 13.69], [8.55, 0.02, 16.0], [7.61, 2.69, 6.82], [8.56, 4.03, 9.02], [7.61, 2.69, 11.38], [8.55, 4.03, 13.75], [7.58, 2.68, 16.14], [6.66, 5.38, 6.82], [7.61, 6.72, 9.02], [6.66, 5.38, 11.38], [7.62, 6.72, 13.66], [6.78, 5.49, 15.95], [5.71, 8.07, 6.82], [6.66, 9.41, 9.02], [5.71, 8.07, 11.38], [6.63, 9.36, 13.61], [5.71, 8.12, 16.04], [6.24, 2.42, 34.26], [-0.06, 10.28, 33.95], [7.6, 8.95, 33.84], [1.2, 0.64, 33.1], [7.46, 0.83, 32.34], [4.49, 1.8, 32.23], [-3.03, 9.23, 31.15], [2.05, 0.94, 30.54], [5.68, 10.29, 30.74], [5.73, 0.22, 30.28], [8.11, 1.06, 28.66], [8.15, 9.17, 28.24], [6.13, 2.37, 27.16], [6.18, 10.48, 26.74], [1.05, 0.62, 25.23], [8.72, 1.28, 24.66], [0.95, 10.67, 24.69], [6.02, 2.36, 24.21], [-1.6, 9.76, 23.24], [7.02, 10.75, 23.08], [5.78, 0.13, 22.15], [6.9, 2.67, 21.59], [3.15, 1.33, 21.81], [8.13, 9.14, 21.12], [-0.95, 10.3, 19.74], [7.18, 0.67, 18.41], [0.82, 0.54, 18.15], [4.29, 1.47, 18.43], [4.97, 6.01, 34.26], [2.47, 3.1, 33.95], [10.13, 1.78, 33.84], [-0.07, 4.23, 33.1], [6.19, 4.42, 32.34], [3.22, 5.39, 32.23], [-0.5, 2.06, 31.15], [0.78, 4.53, 30.54], [8.21, 3.12, 30.74], [4.46, 3.81, 30.28], [6.84, 4.65, 28.66], [10.69, 1.99, 28.24], [4.87, 5.96, 27.16], [8.72, 3.31, 26.74], [-0.22, 4.21, 25.23], [7.45, 4.87, 24.66], [3.48, 3.49, 24.69], [4.75, 5.94, 24.21], [0.93, 2.59, 23.24], [9.55, 3.57, 23.08], [4.42, 3.91, 22.14], [5.74, 6.29, 21.6], [1.84, 4.94, 21.35], [10.64, 1.95, 21.13], [1.74, 2.49, 19.78], [5.88, 4.14, 18.23], [-0.06, 4.11, 18.19], [3.03, 4.24, 18.42], [3.7, 9.59, 34.26], [1.2, 6.69, 33.95], [8.87, 5.37, 33.84], [-1.34, 7.82, 33.1], [4.92, 8.01, 32.34], [1.95, 8.97, 32.23], [-1.76, 5.65, 31.15], [-0.49, 8.11, 30.54], [6.94, 6.71, 30.74], [3.19, 7.39, 30.28], [5.57, 8.23, 28.66], [9.42, 5.58, 28.24], [3.6, 9.55, 27.16], [7.45, 6.9, 26.74], [-1.49, 7.8, 25.23], [6.18, 8.45, 24.66], [2.22, 7.08, 24.69], [3.48, 9.53, 24.21], [-0.33, 6.17, 23.24], [8.28, 7.16, 23.08], [3.24, 7.41, 22.16], [4.48, 9.84, 21.6], [0.59, 8.49, 21.44], [9.42, 5.53, 21.14], [1.37, 6.65, 18.2], [4.06, 7.4, 18.4], [-1.33, 7.75, 18.35], [1.22, 9.44, 18.36]], "largest_force_eV_per_A": 0.028}, "notes_on_the_results": {"warnings": ["The joined cell has rearranged, moving an atom of Te in Nb₃Te₄ by 1.8 Å, and another search could end elsewhere.", "Alone, the slab of Nb₃Te₄ has rearranged, moving an atom of Nb by 2.2 Å. Its bare levels are that slab's, and the work is measured against it."]}, "run_times": ["structure search with the learned potential PET-MAD and D3 (164 atoms): 279 s on 16 vCPUs (AMD EPYC).", "r²SCAN+rVV10 relaxation of a slab in our DFT code, 5 runs (80 to 164 atoms): 85 to 862 s each on 16 vCPUs (AMD EPYC, Intel Xeon).", "r²SCAN+rVV10 single point of a slab in our DFT code, 2 runs (164 atoms): 362 to 725 s each on 60 vCPUs (Intel Xeon).", "r²SCAN+rVV10 single point of a slab in our DFT code, 3 runs (80 to 84 atoms): 163 to 463 s each on 16 vCPUs (AMD EPYC, Intel Xeon)."]}